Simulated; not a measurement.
{"formula": "Cu3SnF8", "space_group": "C222", "property": "electric field gradients and quadrupole couplings", "method": {"name": "r²SCAN+U (U = 3 eV on Cu)", "program": "dft", "known_error": "In our tests on 74 crystals, none a known magnet or with a U, 83 quadrupole couplings lay typically 10% from the measured ones, but small ones can be far off, and in four salts with nearly degenerate d orbitals Fe's Mössbauer splittings were mostly 1.6 to 3 times too large."}, "notes": ["The gradients are for atoms at rest. Vzz is the tensor's principal value of largest size. A coupling is the size of eQVzz/h, for the isotope's tabulated quadrupole moment Q (Stone, IAEA, INDC(NDS)-0833, 2021). A site's number counts its element's sites in the structure's order.", "Spin–orbit coupling is left out, which can move the gradients at and beside Sn. In our tests it moved some heavy elements' by next to nothing, and Bi's in Bi₂Se₃ by over half.", "The gradients are those of the magnetic state, whose order, uneven filling of the orbitals or slight distortion can give a site a gradient or an asymmetry that the structure's symmetry forbids. Where it makes a site's atoms differ, the largest is given. An NQR line leaves out the hyperfine field of that order, which would split it.", "The remaining notes are on the crystal's structure and ground state.", "r²SCAN+U can choose the wrong magnetic order, or give one to a crystal that really has none."], "caution": "Some of these results are doubtful; see the notes after them.", "structure": {"cell": {"a": 5.45, "b": 10.132, "c": 6.373}, "sites": [["Cu", "2a", 0, 0, 0], ["Cu", "4k", 0.25, 0.25, 0.7751], ["Sn", "2d", 0, 0, 0.5], ["F", "4g", 0, 0.1855, 0], ["F", "4h", 0, 0.1962, 0.5], ["F", "8l", 0.2561, 0.4882, 0.7288]], "relaxed_in": "r²SCAN+U (U = 3 eV on Cu)", "starting_structure": "a calculated one from the Alexandria database"}, "values": {"sites": {"Cu1": {"Vzz_1e21_V_per_m2": 15.3, "asymmetry": 0.21, "Vzz_axis": "along b (towards a neighbouring F)", "isotope": "63Cu", "quadrupole_coupling_size_MHz": 81.2, "highest_NQR_line_MHz": 40.9}, "Cu2": {"Vzz_1e21_V_per_m2": 3.36, "asymmetry": 0.08, "Vzz_axis": "at 80° to its shortest bond (to F)", "isotope": "63Cu", "quadrupole_coupling_size_MHz": 17.9, "highest_NQR_line_MHz": 8.95}, "Sn": {"Vzz_1e21_V_per_m2": -3.92, "asymmetry": 0.76}, "F1": {"Vzz_1e21_V_per_m2": -10.0, "asymmetry": 0.29}, "F2": {"Vzz_1e21_V_per_m2": -9.18, "asymmetry": 0.99}, "F3": {"Vzz_1e21_V_per_m2": 9.29, "asymmetry": 0.29}}}, "ground_state": {"method": "r²SCAN+U", "program": "dft", "energy_above_hull_meV_per_atom": 142, "magnetic_order": "ferromagnetic"}, "notes_on_the_results": {"notes": ["By Löwdin's projections, Cu1's d orbitals hold 9.33 electrons, and dxy + dx²−y² − (dxz + dyz)/2 − dz² is +0.63, with z along the axis of Vzz; Cu2's d orbitals hold 9.87 electrons, and dxy + dx²−y² − (dxz + dyz)/2 − dz² is −0.06, with z along the axis of Vzz. These counts move charge from anions to cations, so they compare only between sites with like neighbours, and to about 0.03 electron. A positive imbalance makes Vzz more positive, but uneven p orbitals, which aren't counted, often outweigh it.", "At Sn, F1, F2 and F3, a coarser mesh of k-points may change the gradient by up to a quarter, or by 0.04 × 10²¹ V/m² where it is small.", "Where the asymmetry is near 1, Vzz's sign and axis say little.", "The remaining notes are on the crystal's structure and ground state.", "The lowest calculated mixture of competing phases rests on the fitted energy of Cu, with which that metal's compounds are usually off by 0.1 eV for each of its atoms, and seldom by over 0.3. Alloys and other metal-rich compounds of Cu are left out in r²SCAN+U, and one of them might lower the mixture.", "The electrons with a U may settle in several states, and this is the lowest that a search found in this cell.", "The ground state's Fermi level lies about 0.1 eV below a gap of about 0.7 eV, with 1 hole between them for every 12 atoms.", "The crystal comes out as a metal with its U, which suits insulators: a U favours moments, and an order of charges or orbitals that would open a gap can be missed."]}, "run_times": {"this_property": ["r²SCAN+U single point with electric field gradients, 2 runs (12 atoms, spin-polarised): 67 s (480 k-points) and 1.9 min (1,152 k-points) on 16 vCPUs (AMD EPYC).", "r²SCAN+U single point (12 atoms, 1,024 k-points, spin-polarised): 2.6 min on 16 vCPUs (AMD EPYC).", "Together these used 90 vCPU-minutes."]}}